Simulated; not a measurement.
{"material": "amorphous Ge₃₅Sb₃₅Se₃₀", "nominal_atomic_percent": {"Ge": 35.0, "Sb": 35.0, "Se": 30.0}, "how_its_cells_were_made": "A learned potential (a NEP) cooled 6 melts of about 100 atoms (starting temperature 1200 K) at 0.7 K/ps, under 0.3 GPa, and another, PET-MAD, annealed them. VASP, in r²SCAN+rVV10 without spin, then relaxed each glass's atoms and volume at 0 K. The melts were cooled under a load, which was chosen to bring six trial glasses near their measured densities. So fast a quench leaves more disorder than a real glass has, and the composition may really crystallise or unmix.", "cell": "Number 6 of 6. One cell's values scatter about the glass's.", "atoms_in_the_cell": {"Ge": 36, "Sb": 36, "Se": 31}, "structure": {"method": "A learned potential's quench, last relaxed in r²SCAN+rVV10 by our DFT code.", "cubic_cell_side_angstrom": 14.279, "positions_angstrom": {"Ge": [[13.7, 7.99, 14.03], [2.84, 3.6, 8.24], [1.62, 9.24, 5.62], [8.4, 10.19, 9.74], [12.86, 0.21, 7.6], [0.11, 13.04, 13.91], [5.32, 5.77, 7.16], [7.22, 7.05, 12.43], [6.23, 8.81, 13.82], [13.25, 6.6, 7.8], [11.29, 13.38, 1.51], [5.53, 7.87, 8.44], [9.27, 5.73, 12.65], [14.0, 9.15, 10.8], [7.4, 7.95, 10.1], [11.16, 6.05, 11.08], [2.1, 3.38, 11.82], [8.54, 13.97, 4.5], [6.25, 8.22, 4.46], [5.78, 9.53, 6.67], [13.81, 10.32, 6.36], [11.12, 3.88, 9.84], [11.12, 3.72, 1.77], [12.31, 4.24, 7.74], [11.92, 3.73, 4.17], [10.85, 5.77, 0.25], [12.76, 0.78, 2.48], [12.22, 7.86, 9.72], [0.89, 0.22, 2.77], [7.66, 10.03, 1.12], [3.96, 14.0, 13.77], [9.33, 14.17, 9.68], [8.87, 14.05, 1.97], [7.1, 12.5, 0.64], [0.61, 0.51, 10.62], [1.86, 1.82, 4.4]], "Sb": [[7.96, 3.5, 11.95], [0.59, 6.01, 2.37], [8.58, 7.96, 2.74], [4.69, 4.63, 0.21], [12.36, 8.13, 5.8], [4.29, 2.87, 4.17], [2.09, 8.38, 3.12], [2.92, 11.08, 8.89], [2.94, 5.27, 6.01], [0.29, 10.96, 1.36], [10.15, 12.46, 6.17], [5.54, 5.09, 11.77], [5.58, 1.0, 6.09], [7.8, 3.78, 2.92], [11.98, 11.06, 2.7], [6.3, 12.73, 12.09], [5.5, 13.22, 9.32], [5.23, 10.12, 11.73], [12.27, 6.68, 3.34], [9.6, 8.43, 6.41], [10.81, 9.94, 8.61], [7.29, 11.54, 7.73], [0.32, 4.16, 4.7], [3.24, 8.32, 9.64], [9.05, 11.88, 11.7], [6.01, 1.44, 2.41], [2.87, 9.95, 13.46], [3.57, 10.97, 6.14], [8.54, 3.93, 9.14], [12.89, 12.51, 5.06], [10.9, 1.62, 11.22], [14.28, 11.14, 8.93], [1.58, 7.31, 7.47], [11.16, 8.29, 1.23], [1.54, 7.77, 12.21], [2.73, 0.94, 8.88]], "Se": [[12.72, 9.87, 12.68], [6.98, 6.02, 5.44], [2.15, 4.37, 13.95], [1.6, 12.25, 3.21], [6.29, 13.08, 4.75], [4.86, 12.89, 1.51], [12.61, 14.13, 10.11], [9.39, 10.0, 13.7], [12.06, 13.51, 13.52], [4.13, 7.92, 0.37], [14.24, 2.34, 11.93], [4.11, 6.99, 3.96], [2.0, 4.98, 10.03], [5.29, 1.98, 14.25], [1.52, 0.61, 0.46], [9.2, 2.2, 1.18], [13.89, 2.54, 7.36], [7.5, 5.77, 1.23], [7.99, 1.86, 5.47], [11.58, 1.34, 4.47], [12.82, 5.73, 13.03], [5.37, 3.68, 8.29], [1.24, 12.73, 11.84], [13.12, 2.67, 1.02], [10.4, 0.58, 7.51], [10.61, 4.47, 6.07], [9.06, 6.51, 9.01], [7.2, 0.99, 9.33], [3.75, 1.81, 11.32], [9.19, 10.2, 4.53], [1.96, 0.25, 6.2]]}}, "density": {"method": "The volume that VASP's r²SCAN+rVV10 gave after the learned potential's quench.", "known_error": "It was about 4% under the measured density in 32 chalcogenide glasses and films.", "g_per_cm3": 5.39}, "thermal_conductivity": {"method": "Calculated by the harmonic theory of Allen and Feldman, in r²SCAN+rVV10 without spin, by our plane-wave PAW DFT code. That relaxed the cell's atoms again at its volume, to 0.003 eV/Å, and found its force constants by perturbation theory, at 300 eV and Γ. They were interpolated to 4×4×4 wavevectors, with the long-ranged forces of the Born charges. A mode's diffusivity sums its couplings to the others by the heat flux, and we gave that sum's delta function a Gaussian's standard deviation of 0.39 meV, which is four spacings of the lower half of the modes. The modes have Bose–Einstein statistics, and the structure is frozen at every temperature. Anharmonicity, the long free paths of sound waves, any electrons' heat and a film's interfaces are left out.", "known_error": "It usually reads low, and it failed its check on changes. For about 35 chalcogenide glasses and films at room temperature, it gave a median of about 0.75 of the measured value, and 0.6 to 1.15 for eight in ten. Most bulk selenides read about 0.7, as did Ge₂Sb₂Te₅, the best-measured film, while one laboratory's films and two Te-rich glasses mostly read high. It followed the changes among bulk Ge–Ga–Se glasses, but among like tellurides it did worse than assuming none. Other temperatures are unchecked, and many such glasses soften or crystallise below 600 K.", "at_300_k_w_per_m_k": 0.186, "along_x_y_and_z_at_300_k_w_per_m_k": [0.203, 0.166, 0.189], "by_temperature_w_per_m_k": {"100 K": 0.168, "150 K": 0.179, "200 K": 0.183, "250 K": 0.185, "300 K": 0.186, "400 K": 0.187, "500 K": 0.187, "600 K": 0.188}}, "dielectric_response": {"method": "Perturbation theory in r²SCAN+rVV10 by our DFT code, on one shifted k-point, with the ions' part from the harmonic modes at Γ. One soft mode can dominate that part in a cell.", "known_error": "These weren't checked against measurements, and defect levels in a quenched cell's gap can inflate them. In 99 chalcogenide cells the electronic constant was a median 6% above that of a method in VASP, and the static one 9%. In this cell, the program warned that the k-points may be too few for this response.", "electronic_dielectric_constant": 22.9, "static_dielectric_constant": 37.4, "mean_born_charges_e": {"Ge": 1.33, "Sb": 0.87, "Se": -2.55}}, "run_times": ["r²SCAN+rVV10 relaxation, perturbation theory with a field and Allen–Feldman sums in our DFT code (103 atoms): 1,058 s on 16 vCPUs (AMD EPYC)."]}